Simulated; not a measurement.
{"material": "amorphous SiO₂/largely crystalline HfO₂ with an oxide layer of 50% Be and 50% C, at 3.6×10¹⁴ cations/cm²", "family": "thinner and thicker dipole layers between amorphous silica and largely crystalline hafnia", "design": {"dopant": "Be", "codopant": "C", "share": 50, "cations": 4}, "added_cations_1e14_per_cm2": {"Be": 1.81, "C": 1.81}, "method": "Learned potentials made this structure. NEP89 quenched the two films, and PET-MAD relaxed them, and then, with every mass set to 25 u, melted the middle of the stack at 5000 K, held it at 3200 K for 4.5 ps, cooled it to 1400 K in 9 ps and then to 100 K, and relaxed it. r²SCAN at 500 eV (PAW, Γ point, dipole correction) then relaxed it for up to 12 steps, towards 0.12 eV/Å. Atoms tagged 0 stayed where the potentials put them, and those tagged 2 moved as one body. The undoped stacks' and crystalline oxides' values were calculated beforehand in the DFT code, with the same PAW files. A threshold shift is the vacuum step of a blank, which is the same stack with a layer of HfO₂, less this stack's. In trials with C alone, at eight cations a cell, no chain of bonds joined the silica to the hafnia in 12 of 16 cells. The shift of such a cell is that of two separate faces with the oxide between them, and not of a bonded gate stack. About half of the carbon was free CO₂. The blank's layer has as many cations as this one. What HSE06 adds to the blank is taken from a blank with eight. No cell was tested for whether bonds still join the silica to the hafnia.", "check_against_measurements": "At this dose the method failed its check. With La, Al and Y, mean shifts from the blank were 0.165 V off, where predicting no shift gives 0.166, though the three came out in the measured order. From the stack with no layer, which wasn't the check's zero, they were 0.05 V off. The measured values were interpolated or scaled from other doses, and the other elements and quantities are unchecked at this one. No measured shift was compared for Be. No measured shift was compared for C.", "limits": "There is no silicon channel, gate metal or fixed charge, and the layer was put at the interface by hand. The potentials have no explicit long-range electrostatics. PET-MAD's energies favour large dipoles more than r²SCAN's do, so it probably exaggerates differences between layers. The slab's free faces can set its gap. The melt's height is fixed by an assumed volume for each oxide, which the added thickness mostly repeats.", "note": "This is one small glass. Its step scatters from glass to glass by 0.6 to 1.2 V, depending on the layer, so only the mean of many is a prediction. A state's shares are as the DFT code divides it among the atoms, and another division would give other shares.", "zero_of_the_shifts": "The blank only adds HfO₂ to HfO₂, which should shift nothing, yet its vacuum step lies 0.21 ± 0.05 V from that of the stack with no layer, for an unknown cause. So the zero of these shifts is unsure by about that much, and those from the blank were mostly more negative than the measured ones. This layer's mean shift is negative from the blank and positive from the stack with no layer, so the calculation doesn't show which way it moves a threshold.", "threshold_shift_of_all_cells_V": {"mean": -0.078, "standard_error": 0.097, "cells": 120, "mean_from_the_stack_with_no_layer": 0.145}, "r2SCAN": {"vacuum_step_hafnia_less_silica_eV": -3.146, "slab_gap_eV": 2.934, "highest_filled_state_shares": {"O": 0.93, "Si": 0.0, "Hf": 0.03, "C": 0.04, "Be": 0.0}, "lowest_empty_state_shares": {"O": 0.37, "Si": 0.0, "Hf": 0.63, "C": 0.0, "Be": 0.0}, "threshold_shift_V": 2.487, "largest_force_left_eV_per_angstrom": 0.115, "dopants": {"Be": {"effective_coordination_number": 2.85, "oxygen_bond_angstrom": 1.543, "share_of_its_oxygens_on_Si": 0.4, "share_of_its_oxygens_on_Hf": 0.6}, "C": {"effective_coordination_number": 2.29, "oxygen_bond_angstrom": 1.212, "share_of_its_oxygens_on_Si": 0.0, "share_of_its_oxygens_on_Hf": 0.6}}, "Si_O_Si_bridges": 46, "oxygens_on_one_Si": 4, "O_O_bonds": 0}, "structure_from_the_learned_potentials": {"cell_angstrom": [10.5, 10.5, 28.0], "elements": "O O Si O O Si O O O O Si Si O Si O O Si Si Si O Si O O O Si Si O O O O Si Si O O O O Si O O O O O Si O Si Si O Si O O O O Si O O O O O O O O Si O Si Si Si O O Si O O O O O Hf O O O O O O Hf Hf Hf Hf O Hf Hf O O O O O O O Hf O Hf O O O O O O Hf O Hf Hf O O Hf O Hf O O O O O Hf Hf Hf O O Hf O O O Hf O O O Hf Hf O O Hf O O O O Hf Hf O O C O O O O Be C O Be O", "tags": "1001110011011110011100101001010001101000000101000011000101100111111101012112212121111221111122222121122112221122212211111111222211122122121122221111111111", "positions_angstrom": [[10.442, 5.63, 10.717], [4.109, 6.675, 7.562], [1.584, 4.051, 8.085], [8.739, 9.701, 12.319], [7.552, 5.8, 10.834], [1.265, 4.692, 11.014], [2.352, 7.379, 5.809], [8.678, 5.124, 7.702], [4.294, 1.621, 10.387], [8.913, 3.451, 9.798], [1.629, 8.667, 6.53], [9.016, 5.74, 11.543], [0.611, 8.868, 13.151], [1.443, 8.981, 9.701], [2.976, 9.826, 12.548], [1.655, 8.47, 8.156], [7.398, 9.168, 8.618], [1.832, 9.782, 13.711], [8.035, 0.254, 11.326], [4.882, 2.336, 12.881], [3.836, 0.393, 6.387], [2.869, 3.189, 7.617], [4.074, 7.485, 12.403], [0.127, 3.354, 7.921], [3.838, 5.858, 12.53], [7.943, 5.652, 6.338], [7.91, 9.407, 5.518], [0.015, 8.91, 10.508], [6.96, 10.434, 7.698], [2.366, 8.008, 10.607], [5.672, 6.67, 7.982], [6.789, 10.482, 6.078], [5.194, 10.15, 5.837], [2.095, 0.001, 9.706], [1.402, 0.779, 14.104], [5.534, 3.272, 6.744], [9.929, 8.637, 12.057], [0.074, 8.82, 6.042], [6.182, 8.06, 8.678], [6.534, 6.389, 6.651], [7.602, 4.289, 5.466], [2.514, 9.981, 6.135], [3.943, 3.288, 6.388], [4.398, 9.548, 10.377], [9.007, 8.393, 6.244], [3.531, 8.702, 11.5], [3.984, 0.674, 7.993], [2.973, 6.073, 6.556], [8.116, 2.613, 7.369], [3.692, 1.853, 5.633], [0.609, 3.246, 11.468], [1.969, 4.393, 9.611], [9.042, 3.619, 8.217], [3.614, 4.779, 5.734], [7.008, 1.477, 5.433], [4.957, 5.339, 11.477], [8.846, 6.849, 5.691], [2.347, 5.344, 12.023], [8.911, 4.244, 12.272], [8.65, 8.45, 7.842], [5.913, 5.393, 8.95], [3.709, 0.347, 9.588], [9.066, 1.524, 11.429], [9.498, 3.057, 11.279], [5.479, 2.056, 11.436], [6.179, 4.951, 10.51], [9.268, 7.158, 12.287], [6.264, 3.33, 10.729], [7.038, 2.917, 6.203], [7.865, 9.858, 9.975], [1.665, 5.462, 7.307], [6.576, 0.855, 11.623], [0.39, 6.086, 22.561], [4.225, 4.043, 16.571], [2.198, 7.634, 18.483], [8.03, 7.827, 20.552], [5.31, 0.832, 20.747], [7.125, 3.043, 15.055], [8.075, 2.576, 22.506], [6.109, 7.568, 15.831], [0.385, 2.586, 22.566], [1.341, 2.242, 15.406], [8.914, 2.111, 16.455], [9.02, 7.815, 18.181], [3.564, 10.01, 16.55], [0.383, 9.589, 22.567], [6.783, 4.327, 22.134], [5.567, 7.26, 17.711], [6.829, 8.636, 18.379], [2.702, 1.367, 17.044], [7.209, 5.219, 14.268], [6.465, 5.573, 18.057], [8.03, 4.325, 20.548], [8.075, 9.572, 22.512], [5.31, 4.332, 20.744], [1.532, 7.837, 22.138], [0.06, 0.834, 20.75], [1.365, 0.99, 18.613], [2.78, 7.843, 20.551], [9.322, 2.738, 18.964], [2.373, 9.738, 18.401], [8.03, 0.824, 20.554], [5.31, 7.835, 20.745], [8.925, 4.139, 16.982], [3.035, 4.321, 18.274], [0.058, 7.837, 20.751], [4.194, 2.583, 21.033], [6.781, 7.828, 22.136], [6.828, 2.423, 17.855], [1.458, 4.012, 16.749], [1.53, 0.837, 22.141], [8.08, 6.071, 22.507], [9.446, 2.581, 21.035], [4.21, 2.756, 18.9], [5.634, 2.58, 22.561], [2.826, 9.588, 22.511], [1.508, 2.916, 18.996], [3.745, 8.036, 17.208], [7.638, 4.164, 18.533], [7.232, 0.116, 18.446], [0.122, 4.291, 18.233], [0.163, 1.304, 17.056], [2.51, 9.251, 15.101], [4.924, 2.143, 17.086], [2.781, 4.335, 20.547], [2.831, 6.087, 22.502], [2.828, 2.59, 22.509], [9.448, 6.081, 21.034], [9.951, 2.583, 14.918], [7.982, 0.369, 16.72], [3.996, 6.139, 18.866], [9.444, 9.584, 21.038], [6.779, 0.827, 22.138], [5.208, 0.198, 17.835], [5.637, 6.081, 22.558], [4.198, 6.084, 21.029], [1.498, 5.714, 18.69], [0.06, 4.332, 20.75], [9.248, 5.869, 18.921], [0.413, 7.915, 17.732], [1.535, 4.334, 22.136], [4.193, 9.584, 21.036], [5.633, 9.58, 22.564], [2.781, 0.841, 20.554], [7.19, 4.139, 14.633], [8.27, 7.435, 16.417], [2.996, 2.995, 14.566], [4.574, 1.042, 15.382], [7.682, 8.492, 14.529], [3.696, 4.305, 15.01], [7.373, 7.883, 15.502], [4.047, 5.397, 14.05], [4.118, 1.971, 14.106], [9.169, 9.702, 18.964]]}, "structure_after_r2SCAN": {"cell_angstrom": [10.5, 10.5, 28.0], "elements": "O O Si O O Si O O O O Si Si O Si O O Si Si Si O Si O O O Si Si O O O O Si Si O O O O Si O O O O O Si O Si Si O Si O O O O Si O O O O O O O O Si O Si Si Si O O Si O O O O O Hf O O O O O O Hf Hf Hf Hf O Hf Hf O O O O O O O Hf O Hf O O O O O O Hf O Hf Hf O O Hf O Hf O O O O O Hf Hf Hf O O Hf O O O Hf O O O Hf Hf O O Hf O O O O Hf Hf O O C O O O O Be C O Be O", "tags": "1001110011011110011100101001010001101000000101000011000101100111111101012112212121111221111122222121122112221122212211111111222211122122121122221111111111", "positions_angstrom": [[10.395, 5.664, 10.673], [4.109, 6.675, 7.562], [1.584, 4.051, 8.085], [8.729, 9.771, 12.307], [7.498, 5.84, 10.83], [1.22, 4.739, 10.988], [2.352, 7.379, 5.809], [8.678, 5.124, 7.702], [4.264, 1.661, 10.351], [8.897, 3.488, 9.799], [1.629, 8.667, 6.53], [8.971, 5.786, 11.494], [0.561, 8.86, 13.047], [1.413, 9.019, 9.668], [2.929, 9.893, 12.484], [1.655, 8.47, 8.156], [7.398, 9.168, 8.618], [1.761, 9.772, 13.605], [7.99, 0.302, 11.312], [4.795, 2.434, 12.809], [3.836, 0.393, 6.387], [2.869, 3.189, 7.617], [4.072, 7.552, 12.346], [0.127, 3.354, 7.921], [3.786, 5.941, 12.445], [7.943, 5.652, 6.338], [7.91, 9.407, 5.518], [-0.036, 8.951, 10.434], [6.96, 10.434, 7.698], [2.326, 8.062, 10.6], [5.672, 6.67, 7.982], [6.789, 10.482, 6.078], [5.194, 10.15, 5.837], [2.068, 0.038, 9.694], [1.316, 0.752, 14.076], [5.534, 3.272, 6.744], [9.869, 8.678, 11.963], [0.074, 8.82, 6.042], [6.182, 8.06, 8.678], [6.534, 6.389, 6.651], [7.602, 4.289, 5.466], [2.514, 9.981, 6.135], [3.943, 3.288, 6.388], [4.386, 9.587, 10.34], [9.007, 8.393, 6.244], [3.511, 8.761, 11.454], [3.984, 0.674, 7.993], [2.973, 6.073, 6.556], [8.116, 2.613, 7.369], [3.692, 1.853, 5.633], [0.569, 3.306, 11.498], [1.95, 4.393, 9.617], [9.042, 3.619, 8.217], [3.614, 4.779, 5.734], [7.008, 1.477, 5.433], [4.892, 5.364, 11.42], [8.846, 6.849, 5.691], [2.279, 5.444, 11.985], [8.87, 4.312, 12.26], [8.65, 8.45, 7.842], [5.913, 5.393, 8.95], [3.683, 0.379, 9.564], [9.009, 1.579, 11.43], [9.458, 3.106, 11.285], [5.441, 2.098, 11.396], [6.146, 4.974, 10.496], [9.205, 7.212, 12.221], [6.263, 3.364, 10.737], [7.038, 2.917, 6.203], [7.83, 9.877, 9.983], [1.665, 5.462, 7.307], [6.53, 0.895, 11.634], [-0.016, 6.266, 22.265], [3.893, 4.166, 16.352], [1.805, 7.796, 18.196], [7.624, 8.008, 20.256], [4.903, 1.012, 20.452], [6.774, 3.328, 14.695], [7.668, 2.756, 22.211], [5.687, 7.751, 15.554], [-0.022, 2.766, 22.27], [1.069, 2.39, 15.111], [8.534, 2.273, 15.891], [8.664, 7.978, 17.828], [3.226, 10.193, 16.372], [-0.024, 9.769, 22.272], [6.376, 4.507, 21.838], [5.25, 7.407, 17.446], [6.52, 8.806, 18.052], [2.31, 1.527, 16.808], [6.91, 5.501, 13.888], [6.084, 5.669, 17.709], [7.624, 4.505, 20.253], [7.668, 9.753, 22.217], [4.903, 4.512, 20.448], [1.126, 8.018, 21.842], [-0.347, 1.014, 20.454], [0.902, 1.172, 18.309], [2.374, 8.023, 20.256], [8.952, 2.955, 18.722], [1.884, 9.905, 18.138], [7.624, 1.004, 20.258], [4.903, 8.015, 20.45], [8.597, 4.211, 16.618], [2.67, 4.483, 18.001], [-0.349, 8.017, 20.456], [3.788, 2.763, 20.737], [6.374, 8.008, 21.841], [6.475, 2.564, 17.584], [1.145, 4.152, 16.438], [1.124, 1.017, 21.846], [7.673, 6.252, 22.211], [9.039, 2.762, 20.74], [3.822, 2.912, 18.647], [5.227, 2.76, 22.265], [2.419, 9.768, 22.216], [1.127, 3.084, 18.71], [3.47, 8.281, 17.146], [7.313, 4.313, 18.207], [6.916, 0.303, 18.118], [-0.231, 4.417, 17.885], [-0.26, 1.62, 16.752], [2.388, 9.146, 14.964], [4.58, 2.302, 16.873], [2.374, 4.515, 20.252], [2.424, 6.267, 22.206], [2.422, 2.77, 22.214], [9.041, 6.261, 20.739], [9.7, 2.629, 14.436], [7.644, 0.544, 16.381], [3.624, 6.275, 18.592], [9.037, 9.764, 20.743], [6.373, 1.007, 21.843], [4.861, 0.354, 17.638], [5.23, 6.261, 22.262], [3.791, 6.264, 20.734], [1.111, 5.871, 18.358], [-0.347, 4.512, 20.454], [8.853, 6.024, 18.584], [0.04, 8.057, 17.376], [1.129, 4.515, 21.84], [3.787, 9.764, 20.741], [5.226, 9.76, 22.269], [2.374, 1.021, 20.259], [6.855, 4.426, 14.265], [7.859, 7.584, 16.089], [2.742, 3.117, 14.295], [4.252, 1.159, 15.202], [7.232, 8.597, 14.178], [3.454, 4.394, 14.807], [6.942, 8.03, 15.181], [3.981, 5.489, 13.969], [3.873, 2.063, 13.908], [8.833, 9.875, 18.656]]}, "run_times": ["melt and quench of 2 cells with the learned potential PET-MAD, 64 runs (154 atoms): 2,190 to 4,213 s each on 4 vCPUs (AMD EPYC, Intel Xeon).", "r²SCAN relaxation, 121 runs (154 atoms): 111 to 4,008 s each on 16 vCPUs (AMD EPYC, Intel Xeon).", "HSE06 single point, 4 runs (154 atoms): 328 to 388 s each on 16 vCPUs (AMD EPYC)."]}